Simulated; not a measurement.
{"formula": "CH7F5N6O2S", "space_group": "P-1", "property": "orbital make-up of the electronic states", "method": {"name": "r²SCAN+rVV10, with Löwdin's projections of the states", "program": "our DFT code", "known_error": "In our tests on 61 crystals, our DFT code and VASP agreed within 0.05 eV on a centre and 1 point on a share nine times in ten, but another choice of orbitals often changes a share by 10 to 60% of itself, and typically moves a centre by 0.1 eV, or by 0.3 for an early metal's d and 0.7 for a metal's p."}, "notes": ["Our DFT code projects the states on free atoms' orbitals, made orthogonal by Löwdin's method, and our own script averages over energy, so counts and shares are approximate.", "A shell's centre is the mean energy of the middle 80% of its filled states, over all its element's atoms, and its marks are the means around their 10% and 90% points. Its count includes its share of the bonds, so a formally empty shell has one too.", "Energies are from the valence-band top, and states are counted down to −12 eV. A shell may have gaps between its marks, so its centre is a mean and needn't be a level. Weight in a distant band can pull a mark far out, and the centre too.", "The shares of the highest filled and the lowest empty state are means over any states that are degenerate with them. Those within 0.3 eV can differ, since a flatter band nearby can outweigh that state.", "The rest of the states lies in shells that aren't named, such as most elements' outer s, or in no orbital, as between the atoms.", "The remaining notes are on the crystal's structure and ground state.", "In a crystal of molecules, the gap in r²SCAN+rVV10 was typically 35 to 45% narrower than by G₀W₀ in our tests."], "caution": "Some of these results are doubtful; see the notes after them.", "values": {"filled_shells": {"C 2p": {"electrons_per_atom": 1.8, "centre_eV": -6.05, "lower_mark_eV": -8.9, "upper_mark_eV": -4.1}, "H 1s": {"electrons_per_atom": 0.5, "centre_eV": -7.31, "lower_mark_eV": -9.9, "upper_mark_eV": -4.2}, "O 2p": {"electrons_per_atom": 4.5, "centre_eV": -2.93, "lower_mark_eV": -8.1, "upper_mark_eV": -0.5}, "N 2p": {"electrons_per_atom": 3.5, "centre_eV": -4.7, "lower_mark_eV": -9.2, "upper_mark_eV": -0.3}, "S 3p": {"electrons_per_atom": 1.3, "centre_eV": -10.14, "lower_mark_eV": -11.2, "upper_mark_eV": -8.0}, "F 2p": {"electrons_per_atom": 5.3, "centre_eV": -5.5, "lower_mark_eV": -9.0, "upper_mark_eV": -3.7}}, "shares_within_0.3_eV_of_the_valence_band_top_percent": {"N 2p": 86, "O 2p": 6, "H 1s": 4, "the rest": 3}, "shares_within_0.3_eV_of_the_conduction_band_bottom_percent": {"N 2p": 49, "O 2p": 33, "F 2p": 6, "S 3p": 2, "H 1s": 1, "the rest": 9}, "shares_of_the_highest_filled_state_percent": {"N 2p": 86, "O 2p": 6, "H 1s": 4, "F 2p": 1, "the rest": 3}, "shares_of_the_lowest_empty_state_percent": {"N 2p": 50, "O 2p": 35, "F 2p": 3, "S 3p": 3, "H 1s": 1, "the rest": 7}}, "structure": {"cell": {"a": 6.818, "b": 7.579, "c": 8.347, "alpha": 94.46, "beta": 106.92, "gamma": 96.51}, "sites": [["C", "2i", 0.1637, 0.3629, 0.0524], ["H", "2i", 0.0423, 0.8143, 0.8895], ["H", "2i", 0.0501, 0.8344, 0.1005], ["H", "2i", 0.1581, 0.3793, 0.8096], ["H", "2i", 0.1955, 0.393, 0.3066], ["H", "2i", 0.329, 0.5434, 0.965], ["H", "2i", 0.3464, 0.6916, 0.3059], ["H", "2i", 0.5292, 0.5647, 0.3181], ["O", "2i", 0.0707, 0.7551, 0.3767], ["O", "2i", 0.1592, 0.3681, 0.5178], ["N", "2i", 0.0122, 0.7255, 0.5013], ["N", "2i", 0.0236, 0.2158, 0.0201], ["N", "2i", 0.1152, 0.7855, 0.6592], ["N", "2i", 0.2299, 0.428, 0.932], ["N", "2i", 0.2414, 0.4415, 0.2103], ["N", "2i", 0.3922, 0.5922, 0.2428], ["S", "2i", 0.3587, 0.897, 0.708], ["F", "2i", 0.3027, 0.0379, 0.8344], ["F", "2i", 0.3123, 0.0284, 0.566], ["F", "2i", 0.4285, 0.7771, 0.8602], ["F", "2i", 0.4373, 0.7608, 0.5913], ["F", "2i", 0.408, 0.9998, 0.2276]], "relaxed_in": "r²SCAN+rVV10", "starting_structure": "a measured one from the Crystallography Open Database"}, "ground_state": {"method": "r²SCAN+rVV10", "program": "our DFT code", "energy_above_hull_meV_per_atom": 402, "magnetic_order": "none"}, "notes_on_the_results": {"notes": ["What a shell has below the lowest energy that is counted, as in the 2s bands of N, O and F, is left out, so its count can be short. That limit may run through a band here, so the marks and centres of S 3p may depend on it.", "The remaining notes are on the crystal's structure and ground state.", "Its volume ends 8% smaller and its cell's b ends 6% shorter than in the measured structure from which it began. The calculation leaves out thermal and zero-point expansion."]}, "run_times": {"this_property": ["Our DFT code, r²SCAN+rVV10 single point with density of states (44 atoms, 4×4×4 k-mesh, 504-point k-mesh for the density of states): 2.4 min on 16 vCPUs (Intel Xeon)."]}}